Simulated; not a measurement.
{"formula": "GeO2", "space_group": "P4_2/mnm", "property": "the elastic constants, and the bulk, shear and Young's moduli", "method": {"name": "small strains, starting from the crystal as relaxed in rVV10", "program": "VASP 6.6.1", "run_in": "rVV10", "as_run": ["VASP strained the relaxed crystal, in rVV10."], "by_quantity": ["bulk modulus: rVV10, Hill's mean"], "in_general": "The cell is strained slightly along each independent direction, its atoms are relaxed, and the elastic constants are read from the stresses, in the ground state's own method and magnetic order. The moduli are Hill's means for a dense polycrystal at 0 K. They say how a perfect crystal gives at first, and nothing of when it yields or breaks. Our DFT code, VASP or ABINIT gives the forces and stresses, and our own scripts fit the constants to them. Outside our DFT code they also relax the atoms, and they correct VASP's stress for its cutoff."}, "notes": ["VASP strained the relaxed crystal, in rVV10."], "values": {"bulk_modulus_in_GPa": 198, "shear_modulus_in_GPa": 114, "Young's_modulus_in_GPa": 288}, "structure": {"cell": {"a": 4.501, "c": 2.937}, "sites": [["Ge", "2a", 0, 0, 0], ["O", "4f", 0.3066, 0.3066, 0]], "relaxed_in": "rVV10", "starting_structure": "a measured one from the Crystallography Open Database"}, "notes_on_the_results": {"notes": ["Elastic constants in GPa (atoms relaxed under strains of about 1%, x along a and y in the plane of a and b): C₁₁ = 247, C₁₂ = 152, C₁₃ = 143, C₃₃ = 469, C₄₄ = 124, C₆₆ = 222.", "A polycrystal, by Hill's mean: bulk modulus 198 GPa, shear modulus 114 GPa, Young's modulus 288 GPa, Poisson's ratio 0.26."]}, "run_times": {"this_calculation": ["The learned potential PET-OMat, finite-difference Hessian to precondition DFT's relaxation, 5 runs (6 atoms): 9 to 11 s each on 4 vCPUs (AMD EPYC), summing to 50 s.", "VASP, rVV10 relaxation in a fixed cell for the elastic constants, 5 runs (6 atoms, 882 k-points): from 46 s (1 step) to 3.3 min (3 steps) on 16 vCPUs, summing to 10 min.", "Together these used 2.8 vCPU-hours."]}}